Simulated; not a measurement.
{"formula": "CsCeBr4", "space_group": "Cmcm", "property": "a calculation that gave no result", "of": {"calculation": "a fit to the energies of spin orders", "settings": {"transition": "Néel"}}, "method": {"name": "a fit to the energies of spin orders, for the crystal as relaxed in r²SCAN+U (U = 1 eV on Ce)", "program": "The DFT code for the ground state"}, "notes": ["The remaining notes are on the crystal's structure and ground state.", "In our tests on UO₂, CeO₂ and CeF₃, the gap in r²SCAN+U was about 1 to 3 eV too narrow (against the measured gaps in Chen and Kaltsoyannis, J. Phys. Chem. C 126, 11426, 2022; Lukens et al., Chemical Science, 2023; and Itoh et al., Journal of Luminescence, 2009).", "r²SCAN+U can choose the wrong magnetic order, or give one to a crystal that really has none."], "caution": "The crystal's structure or ground state is in some doubt; see the notes after the results.", "structure": {"cell": {"a": 5.932, "b": 21.82, "c": 8.284}, "sites": [["Cs", "4c", 0, 0.3324, 0.25], ["Ce", "4c", 0, 0.097, 0.25], ["Br", "4a", 0, 0, 0], ["Br", "4c", 0, 0.5928, 0.25], ["Br", "8f", 0, 0.1869, 0.004]], "relaxed_in": "r²SCAN+U (U = 1 eV on Ce)", "starting_structure": "a calculated one from the Alexandria database"}, "ground_state": {"method": "r²SCAN+U", "program": "dft", "energy_above_hull_meV_per_atom": 55, "magnetic_order": "antiferromagnetic", "kind_of_order_is_decided_in_this_method": false}, "notes_on_the_results": {"notes": ["The calculation in r²SCAN+U (U = 1 eV on Ce) gave no ordering temperature. The couplings were to be fitted to the energies of collinear orders. 13 runs were made, in cells of up to 24 atoms, of which 4 are left out, for moments that changed their sizes or directions. The k-meshes have 12 to 24 points. That leaves too few to fix the couplings, so there are no values. Spins that turn over or change size with their order don't follow a Heisenberg model.", "The remaining notes are on the crystal's structure and ground state.", "The magnetic order is undecided, since the states that were compared may fill their orbitals differently."]}, "run_times": {"this_calculation": ["r²SCAN+U single point, 6 runs (24 atoms, 12 k-points, spin-polarised): 51 s to 6.7 min each on 16 vCPUs, summing to 19 min.", "r²SCAN+U single point, 7 runs (spin-polarised): from 5.5 min (12 atoms, 24 k-points) to 20 min (24 atoms, 12 k-points) on 4 vCPUs (Intel Xeon), summing to 68 min.", "Together these used 9.7 vCPU-hours."]}}